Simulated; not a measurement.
{"material": "amorphous Zn₆₇Ga₂₆In₇ oxide", "nominal_atomic_percent": {"Ga": 12.01, "In": 3.23, "O": 53.81, "Zn": 30.95}, "how_its_cells_were_made": "The learned potential PET-MAD-S 1.6 cooled 6 melts of about 102 atoms (starting temperature 3000 to 3400 K) at 66 to 75 K/ps, with its pressure corrected to DFT's, to 45% of their starting temperature, and then to 300 K in a few ps. VASP, in r²SCAN+rVV10 without spin, then relaxed each glass's atoms and volume at 0 K. Springs kept the hot anions from pairing. So fast a quench leaves more disorder than a real glass has, and the composition may really crystallise or unmix.", "cell": "Number 4 of 6. One cell's values scatter about the glass's.", "atoms_in_the_cell": {"Ga": 11, "In": 3, "O": 52, "Zn": 31}, "structure": {"method": "A learned potential's quench, last relaxed in r²SCAN+rVV10 by our DFT code.", "cubic_cell_side_angstrom": 10.799, "positions_angstrom": {"Ga": [[0.6, 0.95, 5.38], [10.72, 2.22, 8.58], [2.97, 10.04, 0.39], [7.0, 8.0, 3.79], [1.27, 7.53, 3.68], [6.33, 2.44, 6.86], [9.65, 9.18, 7.69], [4.93, 3.89, 10.78], [2.06, 9.14, 5.76], [5.13, 0.38, 8.89], [4.05, 1.35, 2.09]], "In": [[10.56, 6.58, 6.11], [4.48, 8.08, 8.03], [5.3, 7.44, 0.53]], "O": [[1.09, 4.96, 6.78], [0.99, 5.83, 4.31], [1.31, 5.83, 10.43], [5.57, 6.63, 7.04], [1.76, 1.97, 8.77], [3.52, 10.48, 9.44], [4.63, 6.73, 9.54], [10.78, 7.05, 8.24], [8.95, 8.01, 6.44], [10.3, 3.97, 9.07], [6.89, 1.07, 5.73], [9.86, 1.09, 9.72], [8.08, 3.04, 0.54], [5.6, 7.47, 2.64], [9.31, 4.77, 5.86], [9.29, 8.9, 9.61], [7.93, 5.98, 8.41], [9.18, 6.06, 0.55], [8.29, 10.42, 7.59], [2.41, 1.0, 1.24], [4.84, 1.75, 7.73], [10.25, 0.38, 1.68], [1.35, 9.29, 10.49], [2.63, 8.26, 7.28], [2.84, 8.47, 4.17], [6.04, 3.79, 9.33], [3.38, 8.27, 1.04], [0.49, 9.93, 7.73], [7.07, 6.45, 4.75], [5.77, 9.65, 7.99], [0.47, 3.05, 1.0], [0.96, 2.39, 4.24], [2.17, 0.16, 5.97], [8.46, 8.64, 2.88], [6.73, 8.83, 0.1], [0.49, 8.36, 5.18], [5.74, 5.34, 0.88], [10.57, 2.03, 6.73], [6.23, 3.79, 5.65], [9.78, 0.28, 4.84], [7.96, 2.59, 7.75], [5.11, 2.62, 1.33], [7.25, 4.27, 2.89], [6.53, 0.68, 10.05], [7.29, 0.64, 2.55], [0.53, 7.75, 2.06], [4.13, 4.97, 4.06], [3.6, 3.93, 6.39], [3.32, 3.69, 10.0], [4.42, 1.47, 3.86], [4.58, 10.41, 1.67], [6.13, 9.36, 4.69]], "Zn": [[6.07, 0.45, 4.09], [6.51, 10.46, 1.07], [9.22, 6.93, 9.52], [9.09, 10.51, 3.14], [7.46, 6.9, 6.66], [0.77, 1.71, 2.46], [1.05, 5.33, 8.63], [1.27, 8.4, 8.74], [4.19, 8.83, 2.91], [2.09, 0.22, 8.03], [4.35, 3.08, 4.8], [2.44, 5.03, 5.28], [8.79, 1.13, 6.38], [5.1, 5.43, 5.7], [0.13, 3.68, 5.54], [9.63, 1.95, 0.66], [7.43, 2.39, 9.63], [6.03, 5.59, 8.74], [7.81, 4.59, 4.68], [3.38, 3.14, 8.11], [2.0, 2.52, 10.7], [6.86, 9.92, 6.36], [10.46, 10.23, 10.63], [7.72, 4.9, 1.03], [1.71, 7.38, 0.56], [5.55, 5.41, 2.88], [9.47, 7.51, 1.79], [10.68, 4.73, 0.27], [8.82, 4.36, 7.79], [7.53, 9.79, 9.38], [6.97, 2.5, 2.13]]}}, "density": {"method": "The volume that VASP's r²SCAN+rVV10 gave after the learned potential's quench.", "known_error": "It was 4% from the measured density (root mean square) in 45 oxide glasses and dense films.", "g_per_cm3": 5.24}, "thermal_conductivity": {"method": "Calculated by the harmonic theory of Allen and Feldman, in r²SCAN+rVV10 without spin, by our plane-wave PAW DFT code. That relaxed the cell's atoms again at its volume, to 0.003 eV/Å, and found its force constants by perturbation theory, at 500 eV and Γ. They were interpolated to 4×4×4 wavevectors, with the long-ranged forces of the Born charges. A mode's diffusivity sums its couplings to the others by the heat flux, and we gave that sum's delta function a Gaussian's standard deviation of 0.98 meV, which is four spacings of the lower half of the modes. The modes have Bose–Einstein statistics, and the structure is frozen at every temperature. Anharmonicity, the long free paths of sound waves, any electrons' heat and a film's interfaces are left out.", "known_error": "It usually reads low, and it failed its check on films. For about 55 bulk oxide glasses at room temperature, it gave a median 0.8 of the measured value, and 0.65 to 1.1 for eight in ten. About a quarter of those were measured as diffusivities, which we multiplied by our own heat capacities. For 19 oxide and nitride films the median was 0.8 too, but that range was 0.5 to 1.6, and it predicted the changes between one laboratory's films no better than assuming none. In–Zn and In–Ga–Zn oxides read 0.45 to 0.75, and no oxide of Hf or Zr could be checked. Other temperatures are nearly unchecked, and the cold values can be much lower still, as Si₃N₄'s was at 100 K.", "at_300_k_w_per_m_k": 0.69, "along_x_y_and_z_at_300_k_w_per_m_k": [0.656, 0.675, 0.738], "by_temperature_w_per_m_k": {"100 K": 0.418, "150 K": 0.53, "200 K": 0.604, "250 K": 0.655, "300 K": 0.69, "400 K": 0.732, "500 K": 0.755, "600 K": 0.769}}, "dielectric_response": {"method": "Perturbation theory in r²SCAN+rVV10 by our DFT code, on a shifted 2×2×2 mesh, with the ions' part from the harmonic modes at Γ. One soft mode can dominate that part in a cell.", "known_error": "These weren't themselves checked against measurements. In 356 oxide cells both constants were a median 2% above those of a method in VASP, whose static constant erred by about 25% against measured oxides. That one was 1.6 to 1.8 times too high for five of nine films with much La or Zr, and only 0.4 to 0.6 of the four highest measured constants, those of Nb₂O₅, SrTa₂O₆, LaLuO₃ and a bismuth borate.", "electronic_dielectric_constant": 3.85, "static_dielectric_constant": 12.4, "mean_born_charges_e": {"Ga": 2.75, "In": 3.01, "O": -1.97, "Zn": 2.04}}, "run_times": ["r²SCAN+rVV10 relaxation, perturbation theory with a field and Allen–Feldman sums in our DFT code (97 atoms): 792 s on 16 vCPUs (AMD EPYC)."]}